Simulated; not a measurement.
{"formula": "Sr2In2O5", "space_group": "Ima2", "property": "self-trapping of a carrier as a small polaron", "of": {"carrier": "hole"}, "method": {"name": "r²SCAN supercell at one k-point, searched from several distortions in PBEsol, with the carrier's self-interaction avoided by taking its energy from an orbital of the distorted, neutral cell and its forces from a run with a twentieth of it, and corrected for the cell's size", "program": "VASP 6.6.1, with our DFT code for the permittivities, and pydefect 0.10.1 for the correction", "known_error": "In 34 cases in oxides and halides, of which only three were free holes, it agreed with measurement on whether a carrier traps itself."}, "notes": ["A starting distortion around a single atom was calculated for O, and for no other element.", "The remaining notes are on the crystal's structure and ground state.", "The gap of an oxide of Zn, Cd, In or tetravalent Sn in r²SCAN is often half the real one."], "structure": {"cell": {"a": 15.862, "b": 6.066, "c": 5.837}, "sites": [["Sr", "8c", 0.107, 0.025, 0], ["In", "4a", 0, 0, 0.4866], ["In", "4b", 0.25, 0.5634, 0.028], ["O", "4b", 0.25, 0.6178, 0.3858], ["O", "8c", 0.0161, 0.7442, 0.2403], ["O", "8c", 0.1385, 0.0782, 0.4436]], "relaxed_in": "r²SCAN", "starting_structure": "a measured one from the Crystallography Open Database"}, "values": {"trapping_energy_eV": 0.0}, "ground_state": {"method": "r²SCAN", "program": "our DFT code", "energy_above_hull_meV_per_atom": 46, "magnetic_order": "none"}, "notes_on_the_results": {"notes": ["The supercell has 90 atoms, and its images lie 12.2 Å apart. In that cell, at one mean-value k-point, away from Γ, VASP relaxed five starting distortions with PBEsol, and then with r²SCAN the three lowest that stayed localised. In r²SCAN, at that k-point, the undistorted cell's highest filled orbital is 81% on O and 19% on In, counting only what lies within spheres about the atoms. The hole's level is the energy of the highest filled orbital of the distorted, neutral cell.", "A localised hole is only metastable, and costs 0.05 eV more than a free one at the valence-band top. So the trapping energy is given as 0, though that cost is within this method's error. Its level lies 0.70 eV above that edge, and the distortion costs 0.75 eV.", "The carrier is shared by two O, which close from 2.92 to 2.73 Å and hold 41% and 18% of its orbital.", "These energies already include pydefect's correction for the cell's small size, mostly for the ions' polarisation beyond it. It lowers the hole's energy by 0.30 eV and deepens its level by 0.60 eV, but those parts depend on the supercell, and only the totals belong to the crystal. The correction uses a high-frequency permittivity of 3.8 to 4.0 by axis, and a static permittivity of 11.4 to 15.8 by axis."]}, "run_times": {"this_property": ["Our DFT code, r²SCAN single point (18 atoms, 32 k-points): 14 s on 4 vCPUs (Intel Xeon 6975P-C).", "Our DFT code, r²SCAN DFPT Γ-point phonons, permittivity and Born charges with their ground state (18 atoms, 120 k-points, further k-points of its own for the field's response): 1.8 min on 16 vCPUs (AMD EPYC).", "pydefect, finite-size charge corrections, 9 runs: 3 to 7 s each on 4 vCPUs, summing to 37 s."]}}